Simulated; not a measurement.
{"material": "LaH₂ on ZnO(000-1)", "family": "contacts to zinc oxide and gallium oxide", "design": {"semiconductor": "ZnO", "face": "(000-1)", "contact": "LaH2"}, "name": "LaH₂ on ZnO(000-1)", "semiconductor": "ZnO", "semiconductor_face": "(000-1)", "contact": "LaH2", "contact_structure": "relaxed from COD 1538926", "contact_space_group": "Fm-3m", "spin": "none, so any magnetic order is left out", "terminating_element": null, "segregated_element": null, "method": "Periodic cells of alternating semiconductor and contact, each with two interfaces and its own orientation of the contact, which takes the strain. The learned potential PET-MAD chose each cell's endings and arrangement. Our DFT code then relaxed all but the semiconductor's middle in r²SCAN (PAW, 480 eV). A barrier joins r²SCAN's Fermi level to the bulk's HSE06 band edges through the electrostatic potential in that middle, with spin–orbit coupling in the valence edge. It is the named face's, and the interface energy is the mean of that face's and the opposite one's. The interface energy is against the bulk semiconductor and the strained contact, whose strain energy is the learned potential's, at the chemical potentials given, which are in the middle of any range that is left free, and against the pure element for any added atoms. That with no reservoir has each cell at the potentials that favour it least, of those that the two crystals allow. A relaxation has settled once its forces are under 0.12 eV/Å and the next step promises under 0.03 eV, or once they are under 0.35 eV/Å and two steps have gained under 0.03 eV.", "check_against_measurements": {"summary": "This method failed its comparison with measurements on such contacts. Against published electron barriers of 28 contacts on ZnO and β-Ga₂O₃, it was 0.57 eV off (root mean square), and 0.28 eV too low on average. The difference between two contacts was 0.75 eV off, which is worse than the 0.25 eV of predicting none, as it makes barriers vary with the metal far more than measured ones do. Compounds and interface energies are unchecked. That comparison came before the search was made to favour stoichiometric faces, and a rerun of most of its cases was still worse than predicting none. The calculated gaps of ZnO and β-Ga₂O₃ are only 2.50 and 4.19 eV, against a measured 3.35 (as quoted in Allen's thesis, University of Canterbury, 2008) and 4.88 (as quoted by Mock et al., Physical Review B 96, 245205, 2017), so hole barriers are probably too low. So these values are this method's, and aren't known to be a real contact's.", "properties": {}}, "notes": ["on this polar face the barrier is rough, as the potential's slope in the semiconductor's middle is followed in a straight line to the face", "every interface is clean and at 0 K; the search lets the outer 3 to 4 Å of each crystal mix, which for a reactive metal can take up most or all of the contact, as that may be only 11 Å thick", "the search is short and can miss the lowest arrangement, and the barriers have no image lowering or band bending", "the k-mesh is shifted to leave out the zone's centre, so states at a band's very edge aren't sampled; a negative barrier means that the Fermi level lies in the band, and its size is rough", "VASP supplied the band edges' small steps from the k-mesh to the true extrema, and the spin–orbit shift", "in choosing the cells, any more or less O than a stoichiometric face has was priced at whichever end of the semiconductor's range of chemical potentials favours it least", "the search could add or remove outer atoms, so the element that meets the contact needn't be the one that usually ends this face"], "caution": "Some of these results are doubtful; see the notes after them.", "electron_barrier_eV": -0.48, "hole_barrier_eV": 2.98, "hse06_band_gap_eV": 2.5, "interface_energy_J_per_m2": -5.6, "interface_energy_with_no_reservoir_J_per_m2": -2.33, "values_are": "means over the cells", "cells_without_a_result": 0, "barrier_standard_error_eV": 0.27, "barrier_standard_error_is": "from the 0.27 eV by which such a contact's cells usually scatter", "chemical_potentials_against_the_elements_eV": {"Zn": -1.64, "O": -1.64, "La": -1.11, "H": -0.56}, "cells": [{"contact_face": "(111)", "contact_strains_percent": [-6.7, -6.7], "area_angstrom2": 36.3, "formula": "H24La18O37Zn32", "electron_barrier_eV": -0.48, "hole_barrier_eV": 2.98, "interface_energy_J_per_m2": -5.6, "rough_electron_barrier_at_the_opposite_face_eV": 0.0, "depth_of_the_deepest_atom_whose_bonding_differs_from_the_bulks_angstrom": 5.2, "k_mesh": [6, 6, 1], "largest_force_eV_per_angstrom": 0.116, "relaxation_settled": true, "thickest_mixed_layer_angstrom": 6.2, "contact_atoms": 42, "contact_atoms_over_3.6_angstrom_from_the_semiconductors": 15, "structure_from_the_learned_potential": {"lattice_angstrom": [[6.478, 0.0, 0.0], [3.239, 5.61, 0.0], [-1.919, -0.268, 40.627]], "species": ["H", "H", "H", "H", "H", "H", "O", "O", "La", "La", "La", "O", "O", "O", "O", "La", "La", "Zn", "O", "O", "Zn", "Zn", "Zn", "Zn", "Zn", "Zn", "Zn", "O", "O", "O", "O", "Zn", "Zn", "Zn", "Zn", "O", "O", "O", "O", "Zn", "Zn", "Zn", "Zn", "O", "O", "O", "O", "Zn", "Zn", "Zn", "Zn", "O", "O", "O", "O", "Zn", "Zn", "Zn", "Zn", "O", "O", "O", "O", "Zn", "Zn", "Zn", "Zn", "O", "O", "O", "O", "Zn", "Zn", "Zn", "La", "Zn", "O", "O", "O", "La", "La", "La", "H", "H", "O", "H", "O", "La", "La", "La", "H", "H", "H", "H", "H", "H", "La", "La", "La", "H", "H", "H", "H", "H", "H", "H", "H", "H", "La", "La", "La"], "cartesian_positions_angstrom": [[4.588, 5.108, -21.045], [4.681, 4.872, -15.91], [1.402, 2.996, -16.081], [5.569, 3.032, -15.296], [2.557, 1.368, -15.338], [2.695, 4.521, -15.32], [0.202, 0.99, -13.883], [7.04, 5.009, -14.009], [4.844, 4.816, -13.322], [1.472, 2.923, -13.569], [4.87, 1.132, -11.883], [3.502, 3.068, -12.46], [5.624, 6.162, -11.513], [6.456, 3.086, -11.685], [2.82, 5.049, -10.277], [5.18, 4.462, -9.908], [2.003, 2.729, -10.243], [8.828, 5.274, -8.305], [7.172, 4.066, -8.818], [4.264, 2.255, -9.799], [1.639, 0.958, -7.409], [4.072, 1.837, -7.827], [6.481, 2.816, -7.473], [-0.077, -0.034, -5.69], [1.642, 2.815, -5.552], [3.3, 0.045, -5.644], [4.834, 2.826, -5.585], [4.88, 0.948, -4.887], [6.484, 3.8, -4.932], [1.594, 0.884, -4.946], [3.23, 3.749, -4.914], [4.858, 0.935, -2.929], [6.478, 3.74, -2.929], [1.619, 0.935, -2.929], [3.239, 3.74, -2.929], [0.0, 0.0, -2.296], [1.619, 2.805, -2.296], [3.239, 0.0, -2.296], [4.858, 2.805, -2.296], [0.0, 0.0, -0.316], [1.619, 2.805, -0.316], [3.239, 0.0, -0.316], [4.858, 2.805, -0.316], [4.858, 0.935, 0.316], [6.478, 3.74, 0.316], [1.619, 0.935, 0.316], [3.239, 3.74, 0.316], [4.858, 0.935, 2.296], [6.478, 3.74, 2.296], [1.619, 0.935, 2.296], [3.239, 3.74, 2.296], [0.0, 0.0, 2.929], [1.619, 2.805, 2.929], [3.239, 0.0, 2.929], [4.858, 2.805, 2.929], [-0.011, 0.021, 4.881], [1.604, 2.81, 4.886], [3.227, -0.028, 4.897], [4.881, 2.811, 4.892], [4.836, 0.938, 5.539], [6.484, 3.731, 5.642], [1.619, 0.941, 5.524], [3.24, 3.746, 5.483], [1.591, 0.962, 7.473], [4.824, 0.913, 7.486], [3.231, 3.801, 7.407], [6.538, 3.68, 7.625], [-0.022, 0.024, 8.069], [8.22, 2.778, 8.259], [6.423, 5.641, 8.263], [4.783, 2.795, 8.222], [-0.003, 0.088, 10.12], [0.154, 2.486, 10.562], [2.333, -0.78, 9.994], [3.381, 2.226, 10.122], [7.794, 4.669, 11.096], [3.667, 2.572, 12.578], [7.26, 4.729, 13.029], [0.565, 0.981, 13.121], [4.911, 4.601, 13.107], [1.622, 2.78, 13.922], [4.938, 1.024, 13.978], [3.1, 4.561, 14.884], [2.576, 0.693, 14.849], [5.859, 3.092, 14.922], [1.711, 2.728, 16.375], [4.897, 0.785, 16.381], [2.768, 0.806, 17.247], [5.941, 2.716, 17.217], [2.767, 4.617, 17.337], [3.751, 2.622, 18.129], [7.129, 4.581, 18.158], [0.572, 0.931, 18.167], [2.674, 0.905, 19.497], [5.976, 2.769, 19.928], [4.93, 4.292, 19.073], [3.774, 2.759, 20.587], [6.994, 4.741, 20.551], [0.604, 0.923, 20.585], [4.833, 4.564, 21.938], [4.854, 0.985, 19.748], [1.632, 2.82, 19.779], [4.958, 0.91, 21.415], [1.55, 2.896, 21.453], [5.937, 6.579, 21.376], [3.907, 2.774, 23.047], [7.075, 4.664, 23.012], [0.448, 0.848, 23.046], [4.938, 4.694, 24.264], [4.811, 0.834, 24.309], [1.674, 2.747, 23.852]]}, "structure_relaxed_in_r2scan": {"lattice_angstrom": [[6.478, 0.0, 0.0], [3.239, 5.61, 0.0], [-1.936, -0.396, 40.871]], "species": ["H", "H", "H", "H", "H", "H", "O", "O", "La", "La", "La", "O", "O", "O", "O", "La", "La", "Zn", "O", "O", "Zn", "Zn", "Zn", "Zn", "Zn", "Zn", "Zn", "O", "O", "O", "O", "Zn", "Zn", "Zn", "Zn", "O", "O", "O", "O", "Zn", "Zn", "Zn", "Zn", "O", "O", "O", "O", "Zn", "Zn", "Zn", "Zn", "O", "O", "O", "O", "Zn", "Zn", "Zn", "Zn", "O", "O", "O", "O", "Zn", "Zn", "Zn", "Zn", "O", "O", "O", "O", "Zn", "Zn", "Zn", "La", "Zn", "O", "O", "O", "La", "La", "La", "H", "H", "O", "H", "O", "La", "La", "La", "H", "H", "H", "H", "H", "H", "La", "La", "La", "H", "H", "H", "H", "H", "H", "H", "H", "H", "La", "La", "La"], "cartesian_positions_angstrom": [[4.742, 4.962, -20.864], [4.717, 4.952, -15.989], [1.424, 3.075, -16.179], [5.546, 3.029, -15.374], [2.584, 1.438, -15.443], [2.718, 4.618, -15.449], [0.248, 1.096, -13.882], [7.071, 5.068, -14.19], [4.934, 4.962, -13.368], [1.541, 3.042, -13.711], [5.008, 1.297, -11.949], [3.592, 3.184, -12.629], [5.806, 6.303, -11.56], [6.582, 3.256, -11.755], [2.976, 5.242, -10.364], [5.374, 4.637, -9.928], [2.147, 2.911, -10.381], [9.025, 5.412, -8.346], [7.376, 4.167, -8.819], [4.39, 2.474, -9.911], [1.724, 1.05, -7.425], [4.198, 1.957, -7.98], [6.579, 2.932, -7.48], [-0.038, -0.066, -5.719], [1.565, 2.788, -5.529], [3.249, -0.024, -5.519], [4.799, 2.795, -5.651], [4.865, 0.902, -4.93], [6.399, 3.746, -4.869], [1.588, 0.858, -4.903], [3.189, 3.703, -4.923], [4.858, 0.935, -2.929], [6.478, 3.74, -2.929], [1.619, 0.935, -2.929], [3.239, 3.74, -2.929], [0.0, 0.0, -2.296], [1.619, 2.805, -2.296], [3.239, 0.0, -2.296], [4.858, 2.805, -2.296], [0.0, 0.0, -0.316], [1.619, 2.805, -0.316], [3.239, 0.0, -0.316], [4.858, 2.805, -0.316], [4.858, 0.935, 0.316], [6.478, 3.74, 0.316], [1.619, 0.935, 0.316], [3.239, 3.74, 0.316], [4.858, 0.935, 2.296], [6.478, 3.74, 2.296], [1.619, 0.935, 2.296], [3.239, 3.74, 2.296], [0.0, 0.0, 2.929], [1.619, 2.805, 2.929], [3.239, 0.0, 2.929], [4.858, 2.805, 2.929], [-0.042, 0.008, 4.892], [1.568, 2.808, 4.89], [3.192, -0.008, 4.895], [4.809, 2.8, 4.895], [4.808, 0.932, 5.539], [6.424, 3.733, 5.57], [1.579, 0.94, 5.525], [3.189, 3.741, 5.517], [1.537, 0.959, 7.489], [4.791, 0.892, 7.498], [3.119, 3.785, 7.469], [6.379, 3.709, 7.524], [-0.064, 0.01, 8.098], [8.036, 2.806, 8.193], [6.38, 5.622, 8.181], [4.701, 2.782, 8.19], [0.194, 0.286, 10.187], [0.645, 2.705, 10.099], [2.518, -0.681, 9.985], [3.778, 2.271, 10.346], [8.048, 4.742, 11.173], [3.909, 2.521, 12.667], [7.332, 4.735, 13.024], [0.662, 0.871, 13.27], [5.039, 4.552, 13.361], [1.722, 2.738, 13.873], [5.047, 0.949, 14.16], [3.081, 4.486, 15.047], [2.695, 0.763, 15.05], [6.04, 3.001, 14.942], [1.832, 2.78, 16.36], [4.94, 0.85, 16.577], [2.808, 0.975, 17.529], [6.063, 2.79, 17.276], [2.75, 4.648, 17.559], [4.008, 2.832, 18.359], [6.993, 4.672, 18.373], [0.604, 0.889, 18.351], [2.679, 0.872, 19.925], [6.018, 2.819, 19.894], [4.913, 4.726, 16.878], [3.913, 2.713, 20.779], [7.055, 4.671, 20.78], [0.538, 0.868, 20.79], [4.88, 4.596, 21.755], [4.918, 0.839, 19.452], [1.722, 2.809, 18.878], [4.944, 0.869, 21.909], [1.677, 2.78, 21.692], [6.012, 6.39, 22.994], [3.967, 2.834, 23.183], [7.121, 4.482, 23.136], [0.374, 0.787, 23.18], [4.954, 4.654, 24.337], [4.815, 0.78, 24.423], [1.699, 2.691, 24.007]]}}], "notes_on_the_results": {"notes": ["in cell 1 one or more of the contact's atoms have at least four O neighbours, as in their oxide, which the mixed layer's thickness can miss; the barrier is that of this reacted interface", "in cell 1 the two interfaces together hold much more O than the semiconductor's formula gives, as the search could add and remove atoms; a real contact with less O to draw on could have another barrier", "at electron barriers under 0.37 eV the Fermi level is inside r²SCAN's own conduction band, whose electrons may hold the barrier up", "in its cell the two crystals have mixed, so the interface isn't abrupt: the barrier there is that of the mixed layer found, and not of the contact's own crystal and face, and the interface energy includes the heat of that reaction, as far as this thin cell and short search let it go", "the search could add or remove atoms at the chemical potentials given, as if from a reservoir, and the interface energy includes what that gained; had the two crystals been their only source, with pure elements left over, the same cells would give −2.33 J/m², or less if those elements reacted in turn"]}, "run_times": ["structure search with the learned potential PET-MAD, 3 runs (111 to 184 atoms): 494 to 642 s each on 16 vCPUs (AMD EPYC).", "r²SCAN relaxation in our DFT code (111 atoms): 429 s on 16 vCPUs (Intel Xeon).", "r²SCAN single point in our DFT code (111 atoms): 599 s on 16 vCPUs (Intel Xeon)."]}